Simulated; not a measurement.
{"formula": "Na2LiAgCl4", "space_group": "Imma", "property": "effective masses", "method": {"name": "r²SCAN without spin–orbit coupling or phonons, as the bare bands' conductivity masses, averaged over each edge's carriers at 300 K", "program": "The DFT code and BoltzTraP2 26.3.1", "known_error": "We have no test on bands as narrow as its holes', whose masses depend strongly on the functional, and whose real carriers often hop as small polarons, while in our tests the electrons' masses of 12 semiconductors were 8% off HSE06's."}, "notes": ["A carrier's mass is the harmonic mean over directions.", "The distance to the next band is the least at one k-point, among the states within 0.1 eV of the edge.", "The remaining notes are on the crystal's structure and ground state.", "r²SCAN puts Cu's and Ag's filled d levels too high, so such a compound's gap is typically 1 to 2 eV too narrow, and can close."], "values": {"electron_mass_mₑ": 0.41, "electron_masses_by_direction_mₑ": {"along b": 0.41, "along a": 0.41, "along c": 0.42}, "electron_density_of_states_mass_mₑ": 0.41, "effective_density_of_conduction_states_at_300_K_per_cm3": 6.5e+18, "conduction_bottom_at": "Γ", "distance_to_the_next_conduction_band_eV": 1.18, "hole_mass_mₑ": 3.2, "hole_masses_by_direction_mₑ": {"along a": 2.3, "along b": 3.7, "along c": 4.8}, "hole_density_of_states_mass_mₑ": 8.8, "effective_density_of_valence_states_at_300_K_per_cm3": 6.6e+20, "valence_top_at": "Γ", "distance_to_the_next_valence_band_eV": 0.0}, "structure": {"cell": {"a": 7.741, "b": 7.81, "c": 10.988}, "sites": [["Na", "4a", 0, 0, 0], ["Na", "4c", 0.25, 0.25, 0.25], ["Li", "4d", 0.25, 0.25, 0.75], ["Ag", "4b", 0, 0, 0.5], ["Cl", "8h", 0, 0.0132, 0.7506], ["Cl", "8i", 0.2495, 0.25, 0.9921]], "relaxed_in": "r²SCAN", "starting_structure": "a calculated one from the Alexandria database"}, "ground_state": {"method": "r²SCAN", "program": "dft", "energy_above_hull_meV_per_atom": 19, "magnetic_order": "none"}, "run_times": {"this_property": ["r²SCAN single point with band energies, 2 runs (16 atoms, 3×3×3 k-mesh): 9 s (bands at 1 k-point) and 19 s (bands at 38 k-points) on 4 vCPUs (Intel Xeon).", "r²SCAN single point with band energies, 4 runs (16 atoms, 3×3×3 k-mesh): from 7 s (bands at 253 k-points) to 26 s (bands at 320 k-points) on 16 vCPUs, summing to 64 s.", "BoltzTraP2, band interpolation and Boltzmann transport (16 atoms, 5 bands, 484 irreducible k-points): 4 s on 4 vCPUs (AMD EPYC).", "Together these used 19 vCPU-minutes."]}}